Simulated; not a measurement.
{"formula": "Ba5In4", "space_group": "C2/m", "property": "orbital make-up of the electronic states", "method": {"name": "r²SCAN, with Löwdin's projections of the states", "program": "our DFT code", "known_error": "In our tests on 61 crystals, our DFT code and VASP agreed within 0.05 eV on a centre and 1 point on a share nine times in ten, but another choice of orbitals often changes a share by 10 to 60% of itself, and typically moves a centre by 0.1 eV, or by 0.3 for an early metal's d and 0.7 for a metal's p."}, "notes": ["Our DFT code projects the states on free atoms' orbitals, made orthogonal by Löwdin's method, and our own script averages over energy, so counts and shares are approximate.", "A shell's centre is the mean energy of the middle 80% of its filled states, over all its element's atoms, and its marks are the means around their 10% and 90% points. Its count includes its share of the bonds, so a formally empty shell has one too.", "Energies are from the Fermi level, and states are counted down to −17 eV. A shell may have gaps between its marks, so its centre is a mean and needn't be a level. Weight in a distant band can pull a mark far out, and the centre too.", "Densities of states are of both spins, and are converged to about 5%, except beside narrow peaks and in dips. Those at the Fermi level are averaged over about 0.1 eV, so beside a steep edge they take in its tail.", "The rest of the states lies in shells that aren't named, such as most elements' outer s, or in no orbital, as between the atoms. Most metals' empty p shells aren't projected on, so their neighbours' counts and shares take in part of that weight.", "The empty d shell of Ba is projected on for the shares, and not for the counts.", "The d shell of Ba is wide enough to take in part of the neighbours' states, so its weight at the Fermi level can be too high.", "These states are calculated without spin–orbit coupling, which would split Ba 5p and In 5p."], "structure": {"cell": {"a": 11.292, "b": 5.821, "c": 12.063, "beta": 109.46}, "sites": [["Ba", "2a", 0, 0, 0], ["Ba", "4i", 0.1046, 0, 0.398], ["Ba", "4i", 0.2666, 0, 0.8165], ["In", "4i", 0.4001, 0, 0.142], ["In", "4i", 0.4074, 0, 0.3823]], "relaxed_in": "r²SCAN", "starting_structure": "a calculated one from the Alexandria database"}, "values": {"filled_shells": {"Ba 5p": {"electrons_per_atom": 6.0, "centre_eV": -14.32, "lower_mark_eV": -14.7, "upper_mark_eV": -14.1}, "In 5s": {"electrons_per_atom": 1.5, "centre_eV": -5.12, "lower_mark_eV": -6.5, "upper_mark_eV": -2.8}, "In 5p": {"electrons_per_atom": 2.9, "centre_eV": -1.26, "lower_mark_eV": -5.5, "upper_mark_eV": -0.3}}, "states_at_the_fermi_level_per_eV_per_atom": 0.73, "mean_states_per_eV_per_atom_in_ranges_from_the_fermi_level": {"−1.5 to 0 eV": 0.86, "−0.3 to 0 eV": 0.78, "0 to 0.3 eV": 0.68, "0 to 1.5 eV": 0.81}, "shares_at_the_fermi_level_percent": {"Ba 5d": 53, "In 5p": 40, "In 5s": 2, "the rest": 6}, "states_at_the_fermi_level_per_eV_per_atom_of_its_element": {"Ba 5d": 0.69, "In 5s": 0.026, "In 5p": 0.66}}, "ground_state": {"method": "r²SCAN", "program": "our DFT code", "energy_above_hull_meV_per_atom": 32, "magnetic_order": "none"}, "notes_on_the_results": {"notes": ["Within 1.5 eV of the Fermi level the density of states, per eV and atom and averaged over about 0.1 eV, is highest (1.33) at the upper end of that range. Within 1.5 eV of the Fermi level it is lowest (0.53) at −1.25 eV."]}, "run_times": {"this_property": ["Our DFT code, r²SCAN single point with density of states, 2 runs (9 atoms, 7×7×7 k-mesh, 13×13×13 k-mesh for the density of states): 84 s to 1.9 min each on 16 vCPUs (AMD EPYC).", "Of these, the runs added for the analysis of the shells (methods run: r²SCAN) used 22 vCPU-minutes.", "Of these, the runs added for the analysis of the Fermi level (methods run: r²SCAN) used 30 vCPU-minutes.", "A calculation may also rest on runs that weren't added for it."]}}